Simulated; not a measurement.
{"formula": "MoOBr2", "space_group": "Immm", "property": "band gap", "method": {"name": "HSE06, without phonons or spin–orbit coupling", "program": "dft", "known_error": "In our tests HSE06 left no gap in two magnets that are measured to have one of about 1 eV or more."}, "notes": ["The calculation keeps the crystal's symmetry, so it could miss a gap that needs orbitals or charges to order, or atoms to pair.", "Spin–orbit coupling, which is left out, can open a gap in a partly filled 4d or 5d shell.", "An atomic sphere holds only a third to three quarters of a 4d or 5d ion's spin.", "The remaining notes are on the crystal's structure and ground state.", "r²SCAN+U+rVV10 can choose the wrong magnetic order, or give one to a crystal that really has none."], "caution": "The crystal's structure or ground state is in some doubt; see the notes after the results.", "structure": {"cell": {"a": 3.717, "b": 3.8, "c": 12.835}, "sites": [["Mo", "2a", 0, 0, 0], ["O", "2d", 0.5, 0, 0.5], ["Br", "4j", 0.5, 0, 0.1444]], "relaxed_in": "r²SCAN+U+rVV10 (U = 2.7 eV on Mo)", "starting_structure": "a calculated one from the Open Quantum Materials Database"}, "values": {"band_gap_eV": 0.0, "sizes_of_the_largest_moments_within_atomic_spheres_μB": {"Mo": 1.01}}, "ground_state": {"method": "r²SCAN+U+rVV10", "program": "dft", "energy_above_hull_meV_per_atom": 63, "band_gap_eV": 0.0, "magnetic_order": "antiferromagnetic"}, "notes_on_the_results": {"notes": ["The remaining notes are on the crystal's structure and ground state.", "The crystal's relaxation began in space group C2/m with 8 atoms in the primitive cell, and ended within 0.03 Å of the higher symmetry of space group Immm.", "A U works against bonds between atoms of Mo or W, and favours moments in their place. In this crystal, atoms of Mo or W have moments, and their polyhedra share edges or faces. Not all such neighbours really bond. But if these do, their moments, their couplings and the gap may be false, and a form with shorter bonds may be more stable. An oxide may also seem much more stable than it is: of 36 with such moments, the U lowered the energy above the hull in 28, and by over 100 meV per atom in 11.", "The crystal comes out as a metal with its U, which suits insulators: a U favours moments, and an order of charges or orbitals that would open a gap can be missed."]}, "run_times": {"this_property": ["HSE06 single point with band energies, 2 runs (8 atoms, 96 k-points, bands at 8 k-points, spin-polarised): 39 to 62 s each on 16 vCPUs (Intel Xeon).", "PBEsol+U single point, 4 runs (8 atoms, 16 k-points, spin-polarised): 8 to 11 s each on 4 vCPUs (Intel Xeon), summing to 38 s.", "PBEsol+U search for the lowest filling of the orbitals (8 atoms, 16 k-points, spin-polarised, light settings): 28 s on 4 vCPUs (Intel Xeon).", "Together these used 31 vCPU-minutes."]}}